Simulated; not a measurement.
{"material": "amorphous Ti₀.₈Ba₀.₂O₁.₈ on GaN", "family": "amorphous insulators on GaN and silicon carbide", "design": {"channel": "GaN", "host": "Ti", "guest": "Ba", "share": 0.2, "nitrogen": 0}, "what": "one cell of amorphous Ti₀.₈Ba₀.₂O₁.₈", "formula": "Ba7Ti28O63", "method": "Quenched from the melt with the learned potential PET-MAD, which also gave the vibrations, and relaxed with its cell in r²SCAN (our DFT code). The gap with vibrations is from one snapshot, so its difference from the gap at rest is noisy. A gap is at Γ. It passes over one filled level for every 20 anions, and up to as many empty ones that are spread over fewer than ten atoms. Our DFT code is version 0.2.0, and VASP is version 6.6.1, in our patched build r10. PET-MAD gives forces in two ways, as the gradient of its energy and by a quicker direct prediction, which needn't agree with it. This cell was quenched with the gradient, and the glasses in the method's own check against measurements with the direct forces. The optical permittivity is from r²SCAN in VASP.", "check_against_measurements": {"summary": "Barriers for holes were compared with 18 photoemission values from three groups, mostly of simple oxides on GaN. A change of insulator within one group's values was 0.63 eV off, against 1.03 eV for predicting no change, but among the metal oxides alone it was hardly better than predicting no change. Barriers for electrons failed the same check (1.6 eV off, no better than no change), and oxynitrides, the interface's own dipole and the other properties are unchecked.", "properties": {"barrier for holes": {"bar": "missed, with an error in a change of 0.63 eV, where 0.5 was allowed and predicting no change gives 1.03", "least_change_taken_as_resolved": "0.65 eV"}}, "failed": {"barrier for electrons": "an error in a change of 1.63 eV, against a bar of 0.50 and 1.60 for predicting no change"}}, "known_limit": "Against 12 measured cases on GaN and SiC, ten of this method's conduction edges were within about 0.8 eV, as often high as low. MgO's was about 3 eV too low, and that of an oxide of Al and Ti 1.5 eV too high. So a change in the barrier for electrons between insulators was no better than predicting none.", "caveats": ["By our own rule, a cell is partly crystallised if its cations' strongest Bragg peak is over half a perfect crystal's. Glassy ones have 0.15 to 0.4 of it, and some lie between.", "The hybrid's gaps of these glasses can miss those of real films by about 2 eV either way. Silica's is 9.9 eV against a measured 8.9 (Afanas'ev and Stesmans, 2000), and MgO's barriers on GaN are 2.3 eV for holes and 0.1 for electrons, against a measured 1.2 and 2.8 (Supardan and colleagues, 2019)."], "quench_ps": 13.8, "partly_crystallised": false, "density_g_cm3": 3.655, "optical_permittivity_zz": 4.001, "gap_ev": {"r2scan": 3.408, "hse06": 4.599, "dielectric_dependent_pbe0": 5.367, "dielectric_dependent_pbe0_with_vibrations": 5.167}, "cations": {"Ba": {"anions_around": 6.857, "median_bond_angstrom": 2.737}, "Ti": {"anions_around": 4.929, "median_bond_angstrom": 1.879}}, "largest_force_left_ev_angstrom": 0.032, "structure_from_learned_potential": {"lattice_angstrom": [[11.565, 0.0, 0.0], [0.0, 11.565, 0.0], [0.0, 0.0, 11.565]], "sites_fractional": [["O", 0.3144, 0.9921, 0.1959], ["Ti", 0.1775, 0.0577, 0.2649], ["Ba", 0.2158, 0.8312, 0.0323], ["O", 0.1097, 0.1974, 0.2363], ["Ti", 0.1608, 0.4638, 0.5843], ["Ti", 0.238, 0.7281, 0.6296], ["O", 0.4865, 0.1766, 0.5535], ["O", 0.5543, 0.503, 0.0872], ["Ti", 0.5609, 0.1965, 0.9207], ["O", 0.2346, 0.6089, 0.2301], ["O", 0.3538, 0.2219, 0.1509], ["O", 0.0703, 0.4577, 0.451], ["O", 0.6113, 0.0269, 0.8389], ["O", 0.8237, 0.0447, 0.9164], ["Ti", 0.0652, 0.8443, 0.4253], ["Ti", 0.1639, 0.2063, 0.6096], ["O", 0.8423, 0.9083, 0.7316], ["O", 0.4806, 0.088, 0.0136], ["O", 0.5109, 0.1623, 0.2848], ["Ba", 0.8436, 0.6786, 0.9566], ["O", 0.2982, 0.4866, 0.0361], ["Ti", 0.6084, 0.9421, 0.5074], ["O", 0.6674, 0.8155, 0.952], ["O", 0.2158, 0.0061, 0.9095], ["O", 0.0893, 0.4025, 0.9903], ["O", 0.3026, 0.1515, 0.375], ["O", 0.797, 0.8136, 0.2384], ["O", 0.6756, 0.8251, 0.5927], ["O", 0.6866, 0.213, 0.0149], ["Ti", 0.4416, 0.4702, 0.9792], ["O", 0.3897, 0.1043, 0.781], ["Ti", 0.816, 0.1241, 0.0433], ["O", 0.4606, 0.9547, 0.4145], ["Ti", 0.9027, 0.3213, 0.6978], ["O", 0.6087, 0.6126, 0.309], ["O", 0.6161, 0.5488, 0.6286], ["O", 0.8183, 0.0204, 0.1714], ["Ti", 0.8837, 0.4514, 0.2333], ["Ba", 0.2224, 0.2184, 0.9721], ["O", 0.2382, 0.3659, 0.3164], ["O", 0.8466, 0.5932, 0.2769], ["Ti", 0.3862, 0.0735, 0.4872], ["Ti", 0.9418, 0.3678, 0.9782], ["O", 0.943, 0.8386, 0.5258], ["Ti", 0.4495, 0.0739, 0.1715], ["Ti", 0.0658, 0.3004, 0.3478], ["O", 0.2717, 0.5338, 0.4783], ["Ti", 0.2491, 0.0152, 0.7638], ["O", 0.3835, 0.7049, 0.605], ["O", 0.2605, 0.3339, 0.6106], ["Ti", 0.3761, 0.2731, 0.2918], ["Ti", 0.7615, 0.5526, 0.6081], ["O", 0.7906, 0.6586, 0.4903], ["O", 0.911, 0.3166, 0.3258], ["O", 0.4379, 0.8521, 0.9438], ["O", 0.0197, 0.7986, 0.2868], ["Ti", 0.5638, 0.9231, 0.9786], ["Ti", 0.7737, 0.0448, 0.76], ["O", 0.2602, 0.0728, 0.5864], ["Ti", 0.6927, 0.936, 0.2627], ["O", 0.9569, 0.8359, 0.042], ["O", 0.8808, 0.3954, 0.8344], ["Ti", 0.1521, 0.5257, 0.0946], ["O", 0.4819, 0.9571, 0.621], ["Ba", 0.4637, 0.3958, 0.6823], ["O", 0.4604, 0.5471, 0.8514], ["Ti", 0.741, 0.6945, 0.3425], ["Ba", 0.5336, 0.7406, 0.7624], ["O", 0.8091, 0.3982, 0.5932], ["Ba", 0.4081, 0.7286, 0.381], ["Ti", 0.9452, 0.8949, 0.1743], ["Ti", 0.8276, 0.7947, 0.623], ["O", 0.1372, 0.1403, 0.7488], ["O", 0.6982, 0.0272, 0.3907], ["O", 0.8647, 0.4642, 0.0743], ["O", 0.6345, 0.8245, 0.3749], ["Ti", 0.1899, 0.5131, 0.3455], ["O", 0.0804, 0.9853, 0.1636], ["O", 0.4553, 0.3164, 0.9319], ["Ti", 0.5254, 0.0908, 0.699], ["O", 0.1621, 0.5899, 0.6765], ["O", 0.0737, 0.2125, 0.4771], ["O", 0.8608, 0.1714, 0.7122], ["O", 0.0927, 0.6384, 0.0234], ["Ba", 0.7039, 0.2422, 0.4268], ["O", 0.8237, 0.6592, 0.7143], ["O", 0.0539, 0.462, 0.2262], ["O", 0.1266, 0.9845, 0.3935], ["O", 0.2286, 0.8574, 0.7217], ["O", 0.5953, 0.2314, 0.7679], ["O", 0.6797, 0.0527, 0.6189], ["O", 0.7212, 0.3957, 0.2543], ["Ti", 0.5894, 0.4721, 0.2359], ["O", 0.5726, 0.9506, 0.1569], ["O", 0.0523, 0.3486, 0.6616], ["O", 0.4814, 0.3944, 0.3192], ["O", 0.9394, 0.2205, 0.032], ["O", 0.1879, 0.7616, 0.48]]}, "structure_after_r2scan": {"lattice_angstrom": [[11.418, -0.02, 0.123], [-0.02, 11.455, 0.598], [0.123, 0.598, 11.529]], "sites_fractional": [["O", 0.3225, 0.962, 0.2295], ["Ti", 0.1864, 0.0698, 0.2566], ["Ba", 0.2238, 0.8214, 0.061], ["O", 0.0954, 0.2057, 0.2386], ["Ti", 0.1603, 0.4706, 0.563], ["Ti", 0.2559, 0.7277, 0.6466], ["O", 0.4887, 0.1806, 0.5493], ["O", 0.521, 0.5229, 0.0817], ["Ti", 0.5528, 0.1903, 0.914], ["O", 0.2311, 0.6052, 0.1843], ["O", 0.3141, 0.1808, 0.1597], ["O", 0.0671, 0.4639, 0.4305], ["O", 0.617, 0.021, 0.844], ["O", 0.8318, 0.0271, 0.9231], ["Ti", 0.0805, 0.8552, 0.4357], ["Ti", 0.1648, 0.2087, 0.6073], ["O", 0.8486, 0.8898, 0.7411], ["O", 0.4744, 0.0769, 0.0184], ["O", 0.509, 0.1725, 0.2575], ["Ba", 0.877, 0.7165, 0.9383], ["O", 0.2749, 0.4315, 0.0394], ["Ti", 0.6124, 0.9383, 0.5157], ["O", 0.6754, 0.8092, 0.9662], ["O", 0.2153, 0.9997, 0.9197], ["O", 0.064, 0.4236, 0.95], ["O", 0.307, 0.1546, 0.3842], ["O", 0.8184, 0.818, 0.2715], ["O", 0.6749, 0.817, 0.6111], ["O", 0.6838, 0.2, 0.0018], ["Ti", 0.42, 0.4613, 0.9796], ["O", 0.3985, 0.0984, 0.7861], ["Ti", 0.8187, 0.1202, 0.033], ["O", 0.4727, 0.9659, 0.419], ["Ti", 0.8996, 0.3126, 0.6804], ["O", 0.6054, 0.6134, 0.315], ["O", 0.6369, 0.5409, 0.6989], ["O", 0.8307, 0.0243, 0.1747], ["Ti", 0.8699, 0.4588, 0.2173], ["Ba", 0.1721, 0.2106, 0.976], ["O", 0.2331, 0.3658, 0.3043], ["O", 0.8432, 0.5895, 0.2826], ["Ti", 0.3909, 0.0687, 0.5034], ["Ti", 0.9164, 0.3905, 0.9467], ["O", 0.9445, 0.8391, 0.5224], ["Ti", 0.4463, 0.0595, 0.1777], ["Ti", 0.0563, 0.3051, 0.343], ["O", 0.268, 0.5516, 0.4433], ["Ti", 0.2585, 0.011, 0.7758], ["O", 0.3983, 0.6898, 0.6117], ["O", 0.2615, 0.341, 0.592], ["Ti", 0.3688, 0.266, 0.278], ["Ti", 0.7774, 0.5322, 0.6525], ["O", 0.7835, 0.6445, 0.5131], ["O", 0.8975, 0.3247, 0.3199], ["O", 0.4441, 0.8407, 0.9748], ["O", 0.0574, 0.802, 0.2977], ["Ti", 0.5717, 0.9142, 0.9963], ["Ti", 0.7799, 0.0269, 0.7667], ["O", 0.2558, 0.0682, 0.5954], ["Ti", 0.7052, 0.9358, 0.2759], ["O", 0.977, 0.8392, 0.0685], ["O", 0.8566, 0.4123, 0.7923], ["Ti", 0.1409, 0.5222, 0.0663], ["O", 0.482, 0.9599, 0.6279], ["Ba", 0.4534, 0.4153, 0.6846], ["O", 0.4097, 0.5511, 0.8505], ["Ti", 0.7429, 0.6843, 0.3616], ["Ba", 0.5243, 0.7427, 0.7888], ["O", 0.8022, 0.39, 0.5776], ["Ba", 0.4104, 0.7487, 0.3769], ["Ti", 0.9639, 0.9013, 0.1921], ["Ti", 0.8321, 0.7857, 0.6267], ["O", 0.1443, 0.1451, 0.7551], ["O", 0.7062, 0.0274, 0.3959], ["O", 0.855, 0.4827, 0.0502], ["O", 0.6386, 0.8196, 0.3911], ["Ti", 0.1886, 0.5159, 0.3173], ["O", 0.0947, 0.0068, 0.1533], ["O", 0.4615, 0.3181, 0.9281], ["Ti", 0.5369, 0.0954, 0.698], ["O", 0.167, 0.5858, 0.6581], ["O", 0.0646, 0.2158, 0.482], ["O", 0.8668, 0.1588, 0.7154], ["O", 0.1057, 0.6489, 0.984], ["Ba", 0.6921, 0.2489, 0.4159], ["O", 0.8577, 0.6524, 0.7222], ["O", 0.0439, 0.466, 0.2014], ["O", 0.1155, 0.0044, 0.3918], ["O", 0.2592, 0.8462, 0.745], ["O", 0.591, 0.2353, 0.7571], ["O", 0.6857, 0.0488, 0.6241], ["O", 0.7067, 0.4069, 0.229], ["Ti", 0.574, 0.4886, 0.2279], ["O", 0.583, 0.9438, 0.1695], ["O", 0.0509, 0.3522, 0.6516], ["O", 0.4728, 0.39, 0.3103], ["O", 0.9301, 0.2345, 0.002], ["O", 0.2142, 0.7962, 0.5016]]}, "run_times": ["r²SCAN and HSE06 on the channel's crystal in our DFT code (4 atoms): 11 s on 16 vCPUs (Intel Xeon).", "melt and quench of the insulator on the channel with PET-MAD, 10 runs (289 atoms): 745 to 2,217 s each on 16 vCPUs (AMD EPYC, Intel Xeon).", "r²SCAN relaxation of the stack in our DFT code, 10 runs (379 atoms): 471 to 1,445 s each on 16 vCPUs (AMD EPYC).", "melt, quench and vibrations of the glass with PET-MAD, on its energy's gradient, 6 runs (98 atoms): 2,930 to 3,480 s each on 4 vCPUs (AMD EPYC).", "r²SCAN relaxation of the glass in our DFT code, 6 runs (98 atoms): 187 to 525 s each on 16 vCPUs (AMD EPYC).", "levels of the glass in our DFT code, once with HSE06 and twice with dielectric-dependent PBE0, 6 runs (98 atoms): 296 to 699 s each on 16 vCPUs (AMD EPYC, Intel Xeon)."]}